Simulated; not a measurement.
{"material": "amorphous Si₁₈Se₃₉S₂₈Te₁₅", "family": "infrared chalcogenide glasses", "design": {"base": "Se", "second": "Si", "second_percent": 18, "third": "Te", "third_percent": 15, "fourth": "S", "fourth_percent": 28}, "nominal_atomic_percent": {"S": 28.0, "Se": 39.0, "Si": 18.0, "Te": 15.0}, "method": "One cell of this glass, which learned potentials quenched from the melt and DFT then relaxed. One cell's values scatter about the glass's. The melts were cooled under a load, which was chosen to bring six trial glasses near their measured densities. So fast a quench leaves more disorder than a real glass has, and the composition may really crystallise or unmix. VASP then calculated the cells in r²SCAN+rVV10 at one k-point, without spin. A cell counts as relaxed if no force is over 0.15 eV/Å. A learned potential proposes how the ions follow a strain or a field, and directions in which it slides are pinned. That can leave one cell's modulus a fifth too high. The moduli are Voigt's averages, an upper bound. Neighbours are counted within 0.4 Å of the sum of their covalent radii but not across four-membered rings, and their means are over the atoms. The mean bond length averages each kind of bond's median. The formation energy is from the elements' crystals and molecules, whose runs had their own cutoff and k-meshes, with no correction. The electrons' responses are plain r²SCAN's. The spectrum is of independent electrons on a finer mesh, with the empty bands raised by HSE06's shift. Tauc's line is fitted where α is 100,000 to 400,000 per cm. The index is at 1550 nm, from that spectrum alone. The index leaves out the defects' absorption, below the Tauc gap or under 0.25 eV in r²SCAN. A nearly gapless cell's index can be a fifth from the others'.", "check_against_measurements": {"summary": "Against measurements on chalcogenide films and glasses, this method's mean error, and its root-mean-square error in a change, were: density 3% low and 4% (32 cases, and 1 with no value); Young's modulus 14% low and 20% (32 cases); index 7% high and 11% (18 cases); dielectric constant κ 4% high and 24% (8 cases, and 2 with no value); Tauc gap 22% low and 29% (27 cases). Over amorphous materials of all sorts, they were 1% high and 2% for 50 bond lengths, and 1% high and 13% for 53 coordination numbers. Between like materials the Tauc gap did no better than predicting no change. There were too few cases to judge dielectric constant κ. No formation energy or thermal conductivity was compared.", "properties": {"density": {"bar": "met", "least_change_taken_as_resolved": "10%"}, "Young's modulus": {"bar": "missed, with an error in a change of 20%, against a bar of 13% and 44% for predicting no change", "least_change_taken_as_resolved": "22%"}, "refractive index": {"bar": "missed, with an error in a change of 11%, against a bar of 3.5% and 22% for predicting no change", "least_change_taken_as_resolved": "13%"}, "mean bond length": {"bar": "missed, with an error in a change of 2.7% among films, against a bar of 2% and 22% for predicting no change", "least_change_taken_as_resolved": "4%"}, "mean coordination number": {"bar": "missed, with an error in a change of 13% (15% among films), against a bar of 10% and 69% for predicting no change", "least_change_taken_as_resolved": "17%"}}, "failed": {"Tauc gap, between like materials": "an error in a change of 29%, against a bar of 9% and 24% for predicting no change"}}, "atoms_in_the_cell": {"S": 28, "Se": 39, "Si": 18, "Te": 15}, "density_g_per_cm3": 3.54, "youngs_modulus_gpa": 14.259, "mean_coordination": 2.42, "mean_bond_length_angstrom": 2.317, "formation_energy_ev_per_atom": -0.255, "bulk_modulus_gpa": 12.499, "shear_modulus_gpa": 5.443, "failures": [], "structure_from_the_learned_potential": {"cubic_cell_side_angstrom": 14.402, "positions_angstrom": {"S": [[11.088, 13.976, 9.131], [12.859, 2.512, 7.768], [1.28, 10.858, 1.983], [4.418, 9.628, 10.013], [13.14, 13.349, 2.009], [9.842, 2.514, 11.514], [12.254, 10.088, 1.404], [0.573, 1.837, 3.181], [0.977, 0.351, 5.952], [14.252, 4.697, 1.832], [9.414, 2.047, 7.935], [2.954, 12.153, 4.725], [10.282, 5.963, 3.255], [0.317, 13.851, 7.709], [10.61, 2.808, 0.616], [5.313, 0.781, 3.532], [11.973, 3.199, 4.126], [1.783, 2.401, 8.642], [6.839, 2.839, 5.53], [7.806, 10.021, 6.307], [11.026, 11.202, 7.329], [13.804, 11.192, 4.601], [7.802, 14.129, 10.308], [0.452, 4.69, 5.326], [11.58, 3.657, 11.302], [10.815, 8.517, 5.342], [8.855, 1.003, 3.217], [6.485, 11.826, 3.571]], "Se": [[2.097, 8.771, 5.034], [7.6, 11.759, 9.894], [8.481, 11.206, 13.712], [6.674, 7.073, 10.929], [8.184, 6.049, 6.106], [7.912, 8.558, 3.103], [10.371, 5.098, 6.803], [13.172, 7.891, 8.31], [9.966, 9.713, 12.786], [4.196, 8.355, 13.46], [9.529, 8.316, 8.84], [13.828, 0.855, 10.822], [13.401, 6.383, 5.159], [0.102, 6.035, 8.994], [9.943, 11.76, 3.902], [4.836, 5.745, 3.817], [9.6, 7.694, 14.056], [12.775, 9.12, 10.247], [4.495, 0.61, 0.013], [3.801, 3.633, 12.08], [3.242, 3.135, 5.46], [1.798, 10.649, 11.983], [8.151, 13.377, 6.821], [5.11, 6.839, 0.551], [7.165, 3.577, 1.872], [11.595, 14.4, 5.611], [4.565, 10.493, 14.243], [5.103, 4.522, 8.55], [10.983, 5.749, 11.193], [11.516, 6.624, 13.373], [3.696, 10.939, 8.4], [0.931, 2.046, 13.909], [7.126, 5.175, 9.663], [4.509, 0.354, 7.164], [8.176, 0.661, 14.017], [11.671, 14.196, 13.072], [3.378, 3.52, 1.5], [3.528, 7.031, 2.364], [4.204, 6.473, 7.681]], "Si": [[11.448, 5.134, 4.855], [9.045, 0.057, 8.644], [3.203, 2.42, 13.913], [8.76, 2.032, 1.345], [13.989, 3.641, 3.694], [2.549, 1.507, 6.858], [9.79, 9.497, 6.968], [10.163, 12.67, 6.006], [5.027, 1.726, 5.422], [9.246, 7.333, 4.516], [7.039, 2.051, 3.562], [10.188, 1.503, 13.354], [14.336, 1.3, 8.72], [1.168, 3.043, 1.521], [8.021, 10.573, 4.243], [1.438, 10.753, 4.144], [11.302, 1.072, 7.624], [13.632, 11.324, 2.454]], "Te": [[5.61, 7.327, 5.654], [4.964, 14.138, 12.078], [1.844, 7.03, 10.506], [1.366, 12.847, 13.243], [1.074, 8.122, 0.213], [1.997, 0.079, 11.17], [6.438, 10.822, 12.107], [4.545, 10.343, 4.263], [0.081, 11.059, 10.137], [5.758, 2.221, 11.12], [10.982, 13.179, 0.901], [1.509, 9.819, 7.698], [0.892, 5.935, 12.91], [6.858, 8.924, 9.124], [13.229, 7.889, 1.81]]}}, "structure_relaxed_by_dft": {"cubic_cell_side_angstrom": 14.424, "positions_angstrom": {"S": [[11.051, 14.049, 9.222], [12.871, 2.481, 7.805], [1.253, 11.043, 1.999], [4.303, 9.647, 10.028], [13.066, 13.464, 2.186], [10.023, 2.548, 11.511], [12.257, 10.152, 1.547], [0.648, 1.836, 3.08], [0.999, 0.307, 5.935], [14.326, 4.724, 1.802], [9.398, 2.1, 7.961], [3.011, 12.13, 4.789], [10.419, 6.051, 3.201], [0.291, 13.82, 7.662], [10.599, 2.917, 0.612], [5.364, 0.788, 3.569], [12.037, 3.163, 4.079], [1.756, 2.34, 8.661], [6.831, 2.871, 5.576], [7.754, 10.019, 6.313], [10.95, 11.232, 7.422], [13.875, 11.264, 4.688], [7.869, 14.375, 10.519], [0.509, 4.64, 5.273], [11.804, 3.617, 11.418], [10.834, 8.59, 5.398], [8.897, 1.087, 3.234], [6.476, 11.846, 3.583]], "Se": [[2.08, 8.749, 4.902], [7.537, 11.291, 10.078], [8.684, 11.104, 13.786], [6.617, 7.157, 11.054], [8.232, 6.027, 5.993], [7.989, 8.603, 3.077], [10.39, 5.136, 6.741], [13.167, 7.673, 8.162], [10.087, 9.59, 12.787], [4.074, 8.965, 13.796], [9.424, 8.31, 8.86], [13.871, 0.677, 10.813], [13.469, 6.307, 5.128], [0.142, 5.871, 8.956], [9.872, 11.871, 4.0], [4.539, 5.752, 3.681], [9.731, 7.585, 14.085], [12.58, 8.938, 10.017], [4.469, 0.525, 14.36], [3.926, 3.512, 11.985], [3.241, 3.101, 5.493], [1.69, 10.556, 11.667], [8.068, 13.376, 7.046], [4.663, 6.893, 0.317], [7.149, 3.636, 1.913], [11.516, 14.415, 5.696], [4.992, 10.665, 0.594], [5.203, 4.677, 8.588], [11.336, 5.739, 11.292], [11.749, 6.654, 13.467], [3.599, 10.907, 8.351], [0.97, 2.115, 13.819], [7.199, 5.424, 9.617], [4.526, 0.339, 7.207], [8.18, 0.758, 14.05], [11.693, 14.266, 13.186], [3.449, 3.498, 1.421], [3.284, 7.158, 2.236], [4.277, 6.593, 7.567]], "Si": [[11.499, 5.096, 4.787], [8.992, 0.158, 8.806], [3.271, 2.404, 13.832], [8.77, 2.121, 1.366], [14.06, 3.616, 3.62], [2.549, 1.462, 6.884], [9.736, 9.522, 7.007], [10.058, 12.72, 6.142], [5.052, 1.714, 5.457], [9.341, 7.371, 4.493], [7.064, 2.095, 3.604], [10.214, 1.573, 13.403], [14.336, 1.224, 8.713], [1.219, 3.072, 1.43], [8.015, 10.589, 4.27], [1.449, 10.809, 4.13], [11.26, 1.092, 7.697], [13.631, 11.444, 2.552]], "Te": [[5.567, 7.255, 5.446], [4.989, 14.112, 12.008], [1.83, 6.857, 10.515], [1.449, 12.657, 13.092], [0.88, 8.315, 0.049], [2.051, 0.026, 11.131], [6.486, 10.798, 12.453], [4.533, 10.331, 4.084], [14.291, 10.866, 9.926], [5.991, 2.075, 11.07], [10.96, 13.312, 1.007], [1.508, 9.679, 7.522], [0.964, 5.956, 12.991], [6.696, 9.007, 9.188], [13.359, 8.033, 1.984]]}}, "run_times": ["melt and quench on a learned NEP in LAMMPS, and an anneal on PET-MAD-S 1.6, 6 runs (100 atoms): 921 to 1,184 s each on 4 vCPUs (AMD EPYC).", "r²SCAN+rVV10 relaxation in VASP, 6 runs (100 atoms): 690 to 1,596 s each on 16 vCPUs (AMD EPYC, Intel Xeon).", "r²SCAN response to a field in VASP, with no result, 2 runs: 133 to 136 s each on 16 vCPUs (AMD EPYC).", "r²SCAN+rVV10 elastic constants in VASP, 6 runs (100 atoms): 1,099 to 4,825 s each on 16 vCPUs (AMD EPYC, Intel Xeon).", "HSE06 levels in VASP, 4 runs (100 atoms): 205 to 1,073 s each on 16 vCPUs (AMD EPYC, Intel Xeon).", "r²SCAN optical spectrum in VASP, 4 runs (100 atoms): 534 to 983 s each on 16 vCPUs (AMD EPYC).", "r²SCAN response to a field in VASP, 2 runs (100 atoms): 2,849 to 5,214 s each on 16 vCPUs (AMD EPYC).", "r²SCAN+rVV10 force constants in VASP, 2 runs (100 atoms): 930 to 979 s each on 16 vCPUs (AMD EPYC)."]}